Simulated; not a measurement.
{"formula": "Ca5Ge3O11", "space_group": "P-1", "property": "dielectric response", "method": {"name": "r²SCAN perturbation theory, at 0 K", "program": "dft", "known_error": "In our tests against measurements, in r²SCAN, electronic permittivities of main-group and closed-shell compounds were typically 4% too high (65 crystals), and static ones under 20 were 4% off (85, mostly measured at room temperature)."}, "notes": ["The indices and the reflectance, at normal incidence, hold well below the gap and above the vibrations, and the polarisability is by Clausius and Mossotti's relation. A single permittivity is a mean over directions, and the single index and the reflectance follow from the mean electronic permittivity. The principal indices are listed lowest first, and the birefringence is their spread.", "Tensors have x along a and y in the plane of a and b, and a Born tensor is that of the atom at its site's listed position, with a row for each direction of the field. An element's sites are numbered in the structure's order.", "The listed frequencies are harmonic, at Γ and transverse, with each degenerate set given once. Stability away from Γ wasn't calculated.", "The remaining notes are on the crystal's structure and ground state.", "The gap in r²SCAN is typically 20 to 30% too narrow, by our tests."], "structure": {"cell": {"a": 6.959, "b": 6.983, "c": 11.016, "alpha": 85.4, "beta": 84.54, "gamma": 77.55}, "sites": [["Ca", "2i", 0.0044, 0.0318, 0.2433], ["Ca", "2i", 0.0753, 0.4511, 0.7543], ["Ca", "2i", 0.289, 0.7013, 0.0043], ["Ca", "2i", 0.3177, 0.6741, 0.4934], ["Ca", "2i", 0.4589, 0.0941, 0.7673], ["Ge", "2i", 0.194, 0.1829, 0.4636], ["Ge", "2i", 0.2063, 0.2138, 0.0158], ["Ge", "2i", 0.4536, 0.4268, 0.2674], ["O", "2i", 0.0103, 0.6868, 0.8948], ["O", "2i", 0.025, 0.7119, 0.6053], ["O", "2i", 0.1322, 0.1525, 0.8766], ["O", "2i", 0.165, 0.1577, 0.6211], ["O", "2i", 0.2473, 0.578, 0.2114], ["O", "2i", 0.2833, 0.9664, 0.3876], ["O", "2i", 0.2934, 0.994, 0.1027], ["O", "2i", 0.3657, 0.3415, 0.4237], ["O", "2i", 0.3737, 0.3617, 0.9629], ["O", "2i", 0.3996, 0.778, 0.7956], ["O", "2i", 0.4089, 0.427, 0.6695]], "relaxed_in": "r²SCAN", "starting_structure": "a measured one from the Crystallography Open Database"}, "values": {"static_permittivity": 11.0, "electronic_permittivity": 3.16, "ionic_permittivity": 7.8, "refractive_index": 1.78, "principal_refractive_indices": [1.762, 1.777, 1.793], "birefringence": 0.031, "reflectance_below_the_gap": 0.078, "electronic_polarisability_Å3_per_formula_unit": 25.9, "static_permittivity_tensor": [[11.6, -1.3, 1.2], [-1.3, 10.4, 0.7], [1.2, 0.7, 10.8]], "electronic_permittivity_tensor": [[3.14, -0.01, -0.04], [-0.01, 3.15, -0.02], [-0.04, -0.02, 3.18]], "born_charges_e": [{"site": "Ca1", "mean": 2.41, "tensor": [[2.38, 0.27, -0.01], [0.23, 2.25, -0.04], [-0.1, -0.08, 2.62]]}, {"site": "Ca2", "mean": 2.45, "tensor": [[2.52, -0.21, -0.16], [-0.11, 2.45, -0.04], [-0.03, 0.04, 2.39]]}, {"site": "Ca3", "mean": 2.43, "tensor": [[2.5, 0.07, 0.15], [0.07, 2.43, 0.09], [-0.03, -0.06, 2.37]]}, {"site": "Ca4", "mean": 2.4, "tensor": [[2.38, -0.18, -0.1], [-0.2, 2.48, -0.06], [-0.13, -0.09, 2.32]]}, {"site": "Ca5", "mean": 2.45, "tensor": [[2.38, -0.09, -0.08], [-0.18, 2.58, -0.11], [0.04, 0.01, 2.4]]}, {"site": "Ge1", "mean": 3.09, "tensor": [[3.13, 0.18, 0.04], [0.22, 3.01, 0.06], [-0.16, -0.11, 3.13]]}, {"site": "Ge2", "mean": 3.01, "tensor": [[2.99, 0.08, -0.11], [0.1, 2.91, -0.12], [-0.1, -0.09, 3.14]]}, {"site": "Ge3", "mean": 2.99, "tensor": [[2.87, -0.02, -0.2], [-0.04, 2.89, -0.13], [0.01, 0.01, 3.21]]}, {"site": "O1", "mean": -1.94, "tensor": [[-1.97, 0.18, 0.26], [0.3, -1.87, -0.24], [0.27, -0.21, -1.99]]}, {"site": "O2", "mean": -1.93, "tensor": [[-2.23, 0.34, -0.17], [0.31, -1.7, 0.14], [-0.09, 0.16, -1.86]]}, {"site": "O3", "mean": -2.05, "tensor": [[-1.93, -0.14, -0.31], [-0.14, -1.85, -0.22], [-0.34, -0.25, -2.37]]}, {"site": "O4", "mean": -1.91, "tensor": [[-1.59, -0.11, 0.05], [-0.11, -1.61, 0.06], [0.12, 0.07, -2.54]]}, {"site": "O5", "mean": -1.86, "tensor": [[-2.14, 0.28, -0.11], [0.26, -1.63, 0.19], [-0.22, 0.27, -1.79]]}, {"site": "O6", "mean": -1.92, "tensor": [[-1.55, 0.16, 0.11], [0.17, -2.36, -0.22], [0.14, -0.12, -1.85]]}, {"site": "O7", "mean": -1.95, "tensor": [[-1.76, 0.27, -0.15], [0.16, -2.15, 0.32], [-0.12, 0.32, -1.93]]}, {"site": "O8", "mean": -1.96, "tensor": [[-2.06, -0.59, 0.43], [-0.59, -1.77, 0.34], [0.41, 0.33, -2.06]]}, {"site": "O9", "mean": -1.93, "tensor": [[-2.22, -0.4, 0.16], [-0.4, -1.97, 0.08], [0.12, 0.05, -1.6]]}, {"site": "O10", "mean": -1.83, "tensor": [[-1.58, 0.14, 0.15], [0.15, -2.18, -0.15], [0.2, -0.27, -1.74]]}, {"site": "O11", "mean": -1.95, "tensor": [[-2.09, -0.24, 0.04], [-0.21, -1.93, 0.04], [0.01, 0.01, -1.82]]}], "infrared_active_frequencies_cm-1": [59, 92, 96, 110, 115, 126, 142, 142, 156, 180, 185, 188, 200, 206, 210, 213, 234, 240, 245, 249, 252, 258, 264, 280, 288, 291, 302, 314, 320, 334, 342, 353, 358, 367, 382, 390, 397, 401, 408, 419, 429, 447, 523, 691, 702, 706, 737, 742, 750, 765, 783, 794, 811, 822], "permittivity_that_each_adds": [0.73, 0.23, 0.17, 0.01, 0.35, 0.29, 0.25, 0.25, 0.14, 0.08, 0.52, 0.27, 0.15, 0.07, 0.04, 0.17, 0.0, 0.13, 0.4, 0.31, 0.33, 0.19, 0.05, 0.11, 0.0, 0.09, 0.13, 0.04, 0.13, 0.04, 0.11, 0.42, 0.27, 0.06, 0.27, 0.06, 0.17, 0.09, 0.04, 0.0, 0.01, 0.06, 0.05, 0.06, 0.15, 0.03, 0.1, 0.07, 0.03, 0.0, 0.01, 0.0, 0.04, 0.01], "other_optical_frequencies_cm-1": [30, 81, 96, 100, 109, 127, 131, 132, 138, 145, 148, 154, 156, 173, 178, 184, 193, 205, 218, 222, 237, 245, 248, 254, 264, 266, 284, 290, 297, 297, 305, 321, 326, 331, 347, 369, 380, 383, 400, 412, 416, 424, 439, 450, 458, 531, 689, 705, 707, 730, 748, 754, 764, 772, 798, 804, 807], "highest_polar_longitudinal_frequency_cm-1": 849}, "ground_state": {"method": "r²SCAN", "program": "dft", "energy_above_hull_meV_per_atom": 10, "magnetic_order": "none"}, "notes_on_the_results": {"notes": ["Of the 7.80 that the ions add to the mean permittivity, 0.73 comes from the vibration at 59 cm⁻¹ (kinetic energy 52% Ca, 25% O and 23% Ge). The polar vibrations' mean frequency, weighted by what each adds and taken over inverse squares, is 138 cm⁻¹.", "The lowest optical vibration's kinetic energy is 40% Ca, 33% Ge and 26% O, and the highest one's 81% O and 18% Ge.", "The structure's symmetry forbids piezoelectricity."]}, "run_times": {"this_property": ["r²SCAN DFPT Γ-point phonons, permittivity and Born charges with their ground state (38 atoms, 18 k-points, 32-point k-mesh for the field's response in a reduced basis): 29 min on 16 vCPUs (AMD EPYC)."]}}